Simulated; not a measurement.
{"formula": "Ag3Sn", "space_group": "Pmmn", "property": "phonon-limited electrical resistivity", "method": {"name": "Harmonic phonons and their coupling to the electrons by linear response in r²SCAN, without spin–orbit coupling, and then the Boltzmann equation, whose result our own script scales to the converged plasma energy", "program": "dft", "known_error": "In our tests it gave 0.35 to 1.6 times the measured resistivities of 37 compounds, and typically 0.85 times."}, "notes": ["The mesh of phonons stands for a supercell 11 Å wide. The electrons' smearing of 0.4 eV, with which the phonons were calculated, can hide a weak charge-density wave.", "The resistivity that is given without an axis is the inverse of the conductivity's mean over directions, the mean free path is a mean too, and the plasma energy a root mean square.", "In our tests on 20 superconductors, λ in r²SCAN was typically 1.5 times the value inferred from experiment.", "The remaining notes are on the crystal's structure and ground state.", "r²SCAN puts grey tin, the reference for Sn, about 0.1 eV per atom too far below white tin, the metal (against the real difference in Mehl et al., arXiv:2010.07168). So a metal's formation energy can be about 0.1 eV too high for each Sn atom, as our fit to measured intermetallics also finds, with a wide scatter. That changes its energy above the hull only where elemental Sn is a competing phase."], "values": {"resistivity_300K_microohm_cm": 9.6, "resistivity_by_axis_300K_microohm_cm": {"a": 8.1, "b": 10, "c": 11}, "resistivity_rise_300K_percent_per_K": 0.34, "resistivity_77K_microohm_cm": 2.1, "resistivity_of_8nm_wire_along_best_of_three_axes_300K_microohm_cm": 20, "current_weighted_mean_free_path_300K_nm": 14, "drude_lifetime_300K_fs": 12, "electronic_thermal_conductivity_by_wiedemann_franz_300K_W_per_m_K": 76, "plasma_energy_eV": 6.6, "plasma_energy_by_axis_eV": {"a": 7.1, "b": 6.4, "c": 6.2}, "root_mean_square_fermi_speed_1e6_m_per_s": 1.11, "states_of_both_spins_at_fermi_level_per_eV_per_atom": 0.26, "electron_phonon_coupling_lambda": 0.35, "transport_electron_phonon_coupling": 0.35, "phonon_energy_below_which_half_of_the_transport_coupling_lies_meV": 9.0, "phonon_energy_below_which_half_of_the_resistivity_at_77K_lies_meV": 8.7}, "measured": ["Measured: resistivity 12.5 μΩ cm (Cu3Ti type (oP8))."], "structure": {"origin_choice": 2, "cell": {"a": 4.801, "b": 6.005, "c": 5.219}, "sites": [["Ag", "2a", 0.25, 0.25, 0.1731], ["Ag", "4e", 0.25, 0.0004, 0.6623], ["Sn", "2b", 0.25, 0.75, 0.1679]], "relaxed_in": "r²SCAN", "starting_structure": "a measured one from the Crystallography Open Database"}, "ground_state": {"method": "r²SCAN", "program": "dft", "energy_above_hull_meV_per_atom": 19, "magnetic_order": "none"}, "notes_on_the_results": {"notes": ["In μΩ cm, the resistivity is 1207 times the transport coupling, λ_tr, over the square of the plasma energy in eV, times 0.99 for how fully 300 K excites the phonons, and times 1.00 for the rest: the current favours the states that scatter least, and the bands change within kT of the Fermi level. The rise with temperature and the value at 77 K are by Ziman's formula, which at 77 K lay 10 to 80% above the full Boltzmann equation in our tests.", "The wire is a square one along a, the best of three directions at right angles, whose walls scatter every electron diffusely. Wires in other directions may differ: in our two tests on cubic metals, they gave up to 7% more in NiAl, and about twice as much in ReO₃.", "The mean free path isn't scaled to the converged plasma energy, and its convergence with the mesh for the Fermi surface wasn't checked. With an eighth of the points on the mesh for the Fermi surface, the resistivity comes out 3% higher, and changes by up to 4% along single directions, and the wire's differs by under 1%. The full mesh's density of states is within 3% of the converged one. The phonons' own mesh wasn't refined. The phonons were calculated directly at only some of the wavevectors that would double the primitive cell, so an instability there could be missed. They are only interpolated at q = (0, 0.5, 0), q = (0, 0.5, 0.5), q = (0.5, 0.5, 0) and q = (0.5, 0.5, 0.5) in the reciprocal axes of the cell that is given."]}, "run_times": {"this_property": ["r²SCAN single point, 2 runs (8 atoms): 9 s (72 k-points) and 11 s (560 k-points) on 4 vCPUs.", "r²SCAN relaxation, 2 runs (8 atoms, 5 steps): 15 s (560 k-points) and 22 s (252 k-points) on 4 vCPUs.", "r²SCAN DFPT electron–phonon coupling with its ground state, Boltzmann resistivity and Eliashberg equations (8 atoms, 216 k-points, 8-point q-mesh, 4,096-point fine k- and q-mesh): 29 min on 60 vCPUs (AMD EPYC).", "Together these used 29 vCPU-hours."]}}